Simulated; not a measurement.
{"material": "Sb(0001) on BaO-ended BaTiO₃(001) (cubic perovskite structure)", "family": "metal films on oxides and halides", "design": {"metal": "Sb(0001)", "substrate": "BaTiO3(001):BaO"}, "interface": "Sb(0001) on BaO-ended BaTiO₃(001) (cubic perovskite structure)", "metal_structure": "α-arsenic", "model": "A clean film on a clean face, at 0 K. It is strained to a common cell with at least six of its atoms to a layer, and never to a smaller one or a multiple of that, even where the two lattices match, so it usually meets the face at many different sites. The work of adhesion is the work to part them, or twice the metal's surface energy if that is less. The contact angle follows from it by the Young–Dupré equation.", "method": "r²SCAN+rVV10 with PAW, in the DFT code. The learned potential PET-MAD searched for the face's reconstruction and the film's placing, and DFT relaxed the lowest that it found, with the ceramic's lower half held and the film's outer layers rigid. There is no dipole correction. Each material's crystal, the ceramic's surface energy and the metal's were calculated once beforehand, and aren't among this design's timed runs. The crystals are from the DFT code, and a surface energy whose method isn't given above is from the DFT code.", "check_against_measurements": {"summary": "The work of adhesion was compared with published wetting, mostly read at second hand (Harding 1970, Ogino 1973, Li 1992, Gladkikh 2015, and others). Nearly all is of liquid drops, whose works were divided by 0.78, the median ratio of the liquids' measured tensions to the calculated surface energies. On 46 pairs, changes were 0.73 J/m² off, against 0.84 for predicting none, but changes of substrate alone were no better than predicting none, and Fe, Co and Ni on silica came out about 1 J/m² too low. So the least change is supported only for a change of metal. A single contact angle, fitted to all pairs, does better, at 0.60. Pairs that reacted in the laboratory were left out, though some are allowed here, such as Ti on MgO. The angle was not scored, and the height and the barrier are unchecked. Three pairs that were found later, on Y₂O₃ and BaTiO₃, were missed by 0.4 to 0.6 J/m², and leave those figures nearly as they are. Only 16 of the listed crystals were compared, so the rest are unchecked, as are films of Sb, Bi and compounds.", "properties": {"work of adhesion": {"bar": "missed, with an error in a change of 0.73 J/m² where at most 0.45 was allowed, and 73% of signs right where 80% were needed", "least_change_taken_as_resolved": "0.8 J/m²"}}, "failed": {"a work of adhesion's change between two substrates": "an error in a change of 0.68 J/m², against a bar of 0.45 and 0.60 for predicting no change"}}, "known_limit": "The work to part is the strained film's, while the metal's surface energy is the unstrained one. The contact angle, the cap on the work of adhesion and any interface energy therefore mix the two, and may be biased where the strain changes the film's area by over 5%, as it does in this cell. The size of that bias wasn't calculated.", "warnings": ["To fit the cell, the film is strained by over 7% in one direction, far more than a thick film would hold. The work to part is that strained film's, while the metal's surface energy, which sets the contact angle and caps the work of adhesion, is the unstrained one.", "There is no Hubbard U, and no spin unless the metal is a magnet, so electrons that pass to the oxide's cations are poorly described."], "work_of_adhesion_J_per_m2": 0.38, "work_to_part_J_per_m2": 0.38, "work_to_part_before_sides_relax_J_per_m2": 0.43, "work_to_part_by_PET_MAD_J_per_m2": 0.33, "given_back_as_sides_relax_J_per_m2": {"film": 0.0, "ceramic": 0.05}, "contact_angle_degrees": null, "metal_surface_energy_J_per_m2": 0.3, "ceramic_surface_energy_mean_of_both_faces_J_per_m2": 1.28, "first_layer_above_highest_ceramic_atom_angstrom": 3.64, "first_layer_to_nearest_ceramic_atom": {"Sb–Ba": {"least_angstrom": 3.73, "mean_angstrom": 3.84, "film_atoms": 8, "film_atoms_near_the_least": 8, "near_means_within_angstrom": 0.35}, "Sb–O": {"least_angstrom": 4.15, "mean_angstrom": 4.32, "film_atoms": 8, "film_atoms_near_the_least": 6, "near_means_within_angstrom": 0.35}, "Sb–Ti": {"least_angstrom": 5.84, "mean_angstrom": 5.98, "film_atoms": 8, "film_atoms_near_the_least": 8, "near_means_within_angstrom": 0.35}}, "in_the_top_angstrom_of_a_cell_of_the_bare_face": "1 O and 1 Ba", "area_angstrom2": 142.7, "film_principal_strains": [0.0853, 0.0135], "angle_as_laid_between_film_shortest_in_plane_bond_and_face_shortest_repeat_degrees": 0.0, "k_mesh": [3, 2, 1], "electron_barrier_with_HSE06_edges_eV": 2.39, "ceramic_HSE06_gap_on_its_mesh_eV": 3.24, "barrier_range_over_the_middle_atoms_eV": 0.2, "barrier_definition": "The bulk's HSE06 conduction edge, lined up on the electrostatic potential at the slab's middle atoms, less the slab's r²SCAN+rVV10 Fermi level. The range is the span of those atoms' line-ups. That span is between single sites of a thin, relaxed slab, and isn't the mean's error. In 173 test designs the innermost atoms alone moved the mean by at most about 0.25 eV.", "crystals": ["Sb is indexed in R-3m, with a = 4.328 Å, c = 11.344 Å, as DFT relaxed it. It started from the Crystallography Open Database's entry 9009655, which PET-MAD relaxed first."], "structure_relaxed_by_PET_MAD": {"cell_angstrom": [[3.982, 7.965, 0.0], [-15.93, 3.982, 0.0], [0.0, 0.0, 33.623]], "elements": ["Ba", "Ba", "Ba", "Ba", "Ba", "Ba", "Ba", "Ba", "Ba", "O", "O", "O", "O", "O", "O", "O", "O", "O", "Ti", "Ti", "Ti", "Ti", "Ti", "Ti", "Ti", "Ti", "Ti", "O", "O", "O", "O", "O", "O", "O", "O", "O", "O", "O", "O", "O", "O", "O", "O", "O", "O", "Ba", "Ba", "Ba", "Ba", "Ba", "Ba", "Ba", "Ba", "Ba", "O", "O", "O", "O", "O", "O", "O", "O", "O", "Ti", "Ti", "Ti", "Ti", "Ti", "Ti", "Ti", "Ti", "Ti", "O", "O", "O", "O", "O", "O", "O", "O", "O", "O", "O", "O", "O", "O", "O", "O", "O", "O", "Ba", "Ba", "Ba", "Ba", "Ba", "Ba", "Ba", "Ba", "Ba", "O", "O", "O", "O", "O", "O", "O", "O", "O", "Ti", "Ti", "Ti", "Ti", "Ti", "Ti", "Ti", "Ti", "Ti", "O", "O", "O", "O", "O", "O", "O", "O", "O", "O", "O", "O", "O", "O", "O", "O", "O", "O", "Sb", "Sb", "Sb", "Sb", "Sb", "Sb", "Sb", "Sb", "Sb", "Sb", "Sb", "Sb", "Sb", "Sb", "Sb", "Sb", "Sb", "Sb", "Sb", "Sb", "Sb", "Sb", "Sb", "Sb", "Sb", "Sb", "Sb", "Sb", "Sb", "Sb", "Sb", "Sb", "Sb", "Sb", "Sb", "Sb", "Sb", "Sb", "Sb", "Sb", "Sb", "Sb", "Sb", "Sb", "Sb", "Sb", "Sb", "Sb"], "positions_angstrom": [[-11.969, 3.971, 15.503], [-11.97, 7.958, 15.504], [-7.987, 3.972, 15.513], [-7.99, 7.958, 15.484], [-4.009, 3.972, 15.515], [-4.006, 7.957, 15.481], [-11.966, 11.937, 15.487], [-0.029, 3.974, 15.513], [-0.021, 7.957, 15.482], [-5.96, 9.968, 15.444], [-9.946, 5.985, 15.447], [-5.963, 2.003, 15.446], [-5.96, 5.984, 15.444], [-1.981, 2.005, 15.445], [-1.98, 5.984, 15.445], [-9.946, 9.966, 15.445], [-13.927, 5.985, 15.448], [2.0, 5.982, 15.444], [-6.018, 9.936, 13.595], [-10.001, 5.949, 13.599], [-6.018, 1.97, 13.596], [-6.02, 5.947, 13.596], [-2.035, 1.968, 13.597], [-2.039, 5.944, 13.595], [-10.003, 9.933, 13.594], [-13.981, 5.952, 13.6], [1.943, 5.944, 13.595], [-7.943, 9.966, 13.542], [-11.926, 5.981, 13.544], [-7.944, 2.004, 13.54], [-7.944, 5.978, 13.543], [-3.961, 2.005, 13.542], [-3.96, 5.977, 13.54], [-11.925, 9.962, 13.54], [0.022, 2.003, 13.544], [0.024, 5.977, 13.539], [-9.949, 3.998, 13.545], [-9.946, 7.979, 13.542], [-5.965, 3.998, 13.546], [-5.965, 7.98, 13.537], [-1.98, 4.0, 13.545], [-1.983, 7.982, 13.537], [-13.932, 3.999, 13.543], [2.003, 3.998, 13.544], [1.999, 7.984, 13.539], [-11.955, 3.98, 11.502], [-11.954, 7.96, 11.501], [-7.972, 3.979, 11.502], [-7.971, 7.96, 11.501], [-3.99, 3.978, 11.502], [-3.989, 7.961, 11.502], [-0.008, -0.003, 11.501], [-0.008, 3.977, 11.501], [-0.008, 7.961, 11.502], [-5.97, 9.961, 11.456], [-9.953, 5.977, 11.457], [-5.969, 1.997, 11.456], [-5.97, 5.976, 11.456], [-1.987, 1.996, 11.456], [-1.987, 5.976, 11.456], [-9.952, 9.96, 11.457], [-13.934, 5.978, 11.456], [1.996, 5.976, 11.456], [-5.974, 9.956, 9.522], [-9.956, 5.974, 9.522], [-5.974, 1.991, 9.522], [-5.974, 5.974, 9.522], [-1.991, 1.991, 9.522], [-1.991, 5.974, 9.522], [-9.956, 9.956, 9.522], [-13.938, 5.974, 9.522], [1.991, 5.974, 9.522], [-7.965, 9.956, 9.522], [-11.947, 5.974, 9.522], [-7.965, 1.991, 9.522], [-7.965, 5.974, 9.522], [-3.982, 1.991, 9.522], [-3.982, 5.974, 9.522], [-11.947, 9.956, 9.522], [-0.0, 1.991, 9.522], [0.0, 5.974, 9.522], [-9.956, 3.982, 9.522], [-9.956, 7.965, 9.522], [-5.974, 3.982, 9.522], [-5.974, 7.965, 9.522], [-1.991, 3.982, 9.522], [-1.991, 7.965, 9.522], [-13.938, 3.982, 9.522], [1.991, 3.982, 9.522], [1.991, 7.965, 9.522], [-11.938, 3.991, 7.445], [-11.938, 7.974, 7.445], [-7.955, 3.991, 7.445], [-7.955, 7.974, 7.445], [-3.973, 3.991, 7.445], [-3.973, 7.974, 7.445], [-15.92, 3.991, 7.445], [0.009, 3.991, 7.445], [0.009, 7.974, 7.445], [-5.986, 9.943, 7.501], [-9.968, 5.961, 7.501], [-5.986, 1.978, 7.501], [-5.986, 5.961, 7.501], [-2.004, 1.978, 7.501], [-2.004, 5.961, 7.501], [-9.968, 9.943, 7.501], [-13.951, 5.961, 7.501], [1.979, 5.961, 7.501], [-5.898, 10.03, 5.63], [-9.88, 6.048, 5.63], [-5.898, 2.065, 5.63], [-5.898, 6.048, 5.63], [-1.915, 2.065, 5.63], [-1.915, 6.048, 5.63], [-9.88, 10.03, 5.63], [-13.862, 6.048, 5.63], [2.067, 6.048, 5.63], [-8.066, 9.892, 5.5], [-12.049, 5.91, 5.5], [-4.084, 9.892, 5.5], [-8.066, 5.91, 5.5], [-4.084, 1.928, 5.5], [-4.084, 5.91, 5.5], [-12.049, 9.892, 5.5], [-0.102, 1.928, 5.5], [-0.102, 5.91, 5.5], [-10.019, 3.88, 5.5], [-10.019, 7.863, 5.5], [-6.037, 3.88, 5.5], [-6.037, 7.863, 5.5], [-2.054, 3.88, 5.5], [-2.054, 7.863, 5.5], [-14.001, 3.88, 5.5], [1.928, 3.88, 5.5], [1.928, 7.863, 5.5], [0.239, 7.978, 19.267], [2.237, 11.934, 19.201], [-2.234, 11.935, 19.202], [-6.708, 11.941, 19.213], [-11.191, 11.956, 19.245], [-0.261, 15.946, 19.269], [-4.752, 15.941, 19.246], [-9.222, 15.931, 19.217], [-2.044, 9.332, 20.644], [-0.046, 13.295, 20.612], [-4.515, 13.3, 20.611], [-8.986, 13.308, 20.619], [2.45, 9.327, 20.632], [-6.537, 9.328, 20.639], [-7.041, 17.289, 20.633], [4.418, 13.299, 20.618], [2.692, 6.704, 22.831], [4.684, 10.687, 22.831], [0.203, 10.687, 22.831], [-4.277, 10.687, 22.831], [-8.757, 10.687, 22.831], [2.194, 14.669, 22.831], [-2.286, 14.669, 22.831], [-6.766, 14.669, 22.831], [0.369, 8.032, 24.342], [2.36, 12.014, 24.342], [-2.12, 12.014, 24.342], [-6.6, 12.014, 24.342], [-11.08, 12.014, 24.342], [-0.128, 15.997, 24.342], [-4.609, 15.997, 24.342], [-9.089, 15.997, 24.342], [-1.954, 9.359, 26.613], [0.037, 13.342, 26.613], [-4.443, 13.342, 26.613], [-8.923, 13.342, 26.613], [2.526, 9.359, 26.613], [-6.434, 9.359, 26.613], [-6.932, 17.324, 26.613], [4.518, 13.342, 26.613], [2.692, 6.704, 28.123], [4.684, 10.687, 28.123], [0.203, 10.687, 28.123], [-4.277, 10.687, 28.123], [-8.757, 10.687, 28.123], [2.194, 14.669, 28.123], [-2.286, 14.669, 28.123], [-6.766, 14.669, 28.123]]}, "structure_relaxed_by_DFT": {"cell_angstrom": [[3.982, 7.965, 0.0], [-15.93, 3.982, 0.0], [0.0, 0.0, 33.623]], "elements": ["Ba", "Ba", "Ba", "Ba", "Ba", "Ba", "Ba", "Ba", "Ba", "O", "O", "O", "O", "O", "O", "O", "O", "O", "Ti", "Ti", "Ti", "Ti", "Ti", "Ti", "Ti", "Ti", "Ti", "O", "O", "O", "O", "O", "O", "O", "O", "O", "O", "O", "O", "O", "O", "O", "O", "O", "O", "Ba", "Ba", "Ba", "Ba", "Ba", "Ba", "Ba", "Ba", "Ba", "O", "O", "O", "O", "O", "O", "O", "O", "O", "Ti", "Ti", "Ti", "Ti", "Ti", "Ti", "Ti", "Ti", "Ti", "O", "O", "O", "O", "O", "O", "O", "O", "O", "O", "O", "O", "O", "O", "O", "O", "O", "O", "Ba", "Ba", "Ba", "Ba", "Ba", "Ba", "Ba", "Ba", "Ba", "O", "O", "O", "O", "O", "O", "O", "O", "O", "Ti", "Ti", "Ti", "Ti", "Ti", "Ti", "Ti", "Ti", "Ti", "O", "O", "O", "O", "O", "O", "O", "O", "O", "O", "O", "O", "O", "O", "O", "O", "O", "O", "Sb", "Sb", "Sb", "Sb", "Sb", "Sb", "Sb", "Sb", "Sb", "Sb", "Sb", "Sb", "Sb", "Sb", "Sb", "Sb", "Sb", "Sb", "Sb", "Sb", "Sb", "Sb", "Sb", "Sb", "Sb", "Sb", "Sb", "Sb", "Sb", "Sb", "Sb", "Sb", "Sb", "Sb", "Sb", "Sb", "Sb", "Sb", "Sb", "Sb", "Sb", "Sb", "Sb", "Sb", "Sb", "Sb", "Sb", "Sb"], "positions_angstrom": [[-11.97, 3.97, 15.445], [-11.951, 7.956, 15.445], [-7.984, 3.971, 15.46], [-7.969, 7.955, 15.429], [-3.996, 3.972, 15.466], [-3.991, 7.954, 15.419], [-11.968, 11.935, 15.429], [-0.008, 3.973, 15.46], [-0.016, 7.953, 15.419], [-5.967, 9.964, 15.425], [-9.95, 5.981, 15.429], [-5.967, 1.999, 15.426], [-5.968, 5.98, 15.428], [-1.986, 1.999, 15.427], [-1.986, 5.979, 15.426], [-9.95, 9.963, 15.425], [-13.933, 5.981, 15.428], [1.996, 5.98, 15.425], [-5.999, 9.935, 13.565], [-9.983, 5.947, 13.569], [-5.999, 1.972, 13.566], [-6.0, 5.944, 13.568], [-2.018, 1.972, 13.568], [-2.018, 5.943, 13.566], [-9.982, 9.931, 13.565], [-13.965, 5.951, 13.57], [1.965, 5.945, 13.565], [-7.952, 9.966, 13.515], [-11.934, 5.98, 13.52], [-7.952, 2.005, 13.516], [-7.951, 5.976, 13.519], [-3.97, 2.006, 13.517], [-3.969, 5.973, 13.517], [-11.934, 9.96, 13.515], [0.013, 2.003, 13.519], [0.013, 5.974, 13.515], [-9.952, 3.997, 13.519], [-9.947, 7.978, 13.515], [-5.968, 3.996, 13.521], [-5.966, 7.979, 13.513], [-1.984, 3.996, 13.52], [-1.986, 7.98, 13.511], [-13.935, 3.997, 13.515], [2.0, 3.995, 13.518], [1.995, 7.98, 13.512], [-11.952, 3.98, 11.484], [-11.951, 7.96, 11.484], [-7.97, 3.98, 11.484], [-7.968, 7.96, 11.484], [-3.987, 3.979, 11.484], [-3.986, 7.961, 11.484], [-0.005, -0.003, 11.484], [-0.004, 3.978, 11.484], [-0.004, 7.962, 11.484], [-5.971, 9.96, 11.448], [-9.954, 5.976, 11.449], [-5.971, 1.996, 11.448], [-5.972, 5.975, 11.449], [-1.989, 1.995, 11.448], [-1.989, 5.974, 11.449], [-9.954, 9.959, 11.448], [-13.936, 5.977, 11.448], [1.993, 5.975, 11.449], [-5.974, 9.956, 9.522], [-9.956, 5.974, 9.522], [-5.974, 1.991, 9.522], [-5.974, 5.974, 9.522], [-1.991, 1.991, 9.522], [-1.991, 5.974, 9.522], [-9.956, 9.956, 9.522], [-13.938, 5.974, 9.522], [1.991, 5.974, 9.522], [-7.965, 9.956, 9.522], [-11.947, 5.974, 9.522], [-7.965, 1.991, 9.522], [-7.965, 5.974, 9.522], [-3.982, 1.991, 9.522], [-3.982, 5.974, 9.522], [-11.947, 9.956, 9.522], [0.0, 1.991, 9.522], [0.0, 5.974, 9.522], [-9.956, 3.982, 9.522], [-9.956, 7.965, 9.522], [-5.974, 3.982, 9.522], [-5.974, 7.965, 9.522], [-1.991, 3.982, 9.522], [-1.991, 7.965, 9.522], [-13.938, 3.982, 9.522], [1.991, 3.982, 9.522], [1.991, 7.965, 9.522], [-11.938, 3.991, 7.445], [-11.938, 7.974, 7.445], [-7.955, 3.991, 7.445], [-7.955, 7.974, 7.445], [-3.973, 3.991, 7.445], [-3.973, 7.974, 7.445], [-15.92, 3.991, 7.445], [0.009, 3.991, 7.445], [0.009, 7.974, 7.445], [-5.986, 9.943, 7.501], [-9.968, 5.961, 7.501], [-5.986, 1.978, 7.501], [-5.986, 5.961, 7.501], [-2.004, 1.978, 7.501], [-2.004, 5.961, 7.501], [-9.968, 9.943, 7.501], [-13.951, 5.961, 7.501], [1.979, 5.961, 7.501], [-5.898, 10.03, 5.63], [-9.88, 6.048, 5.63], [-5.898, 2.065, 5.63], [-5.898, 6.048, 5.63], [-1.915, 2.065, 5.63], [-1.915, 6.048, 5.63], [-9.88, 10.03, 5.63], [-13.862, 6.048, 5.63], [2.067, 6.048, 5.63], [-8.066, 9.892, 5.5], [-12.049, 5.91, 5.5], [-4.084, 9.892, 5.5], [-8.066, 5.91, 5.5], [-4.084, 1.928, 5.5], [-4.084, 5.91, 5.5], [-12.049, 9.892, 5.5], [-0.102, 1.928, 5.5], [-0.102, 5.91, 5.5], [-10.019, 3.88, 5.5], [-10.019, 7.863, 5.5], [-6.037, 3.88, 5.5], [-6.037, 7.863, 5.5], [-2.054, 3.88, 5.5], [-2.054, 7.863, 5.5], [-14.001, 3.88, 5.5], [1.928, 3.88, 5.5], [1.928, 7.863, 5.5], [0.246, 7.978, 19.137], [2.232, 11.941, 19.065], [-2.235, 11.938, 19.065], [-6.708, 11.944, 19.087], [-11.191, 11.953, 19.117], [-0.264, 15.945, 19.137], [-4.752, 15.94, 19.118], [-9.229, 15.931, 19.088], [-2.055, 9.333, 20.521], [-0.062, 13.292, 20.491], [-4.528, 13.297, 20.493], [-9.003, 13.306, 20.502], [2.439, 9.332, 20.512], [-6.549, 9.328, 20.52], [-7.052, 17.284, 20.513], [4.404, 13.294, 20.501], [2.696, 6.683, 22.682], [4.687, 10.665, 22.682], [0.207, 10.665, 22.682], [-4.273, 10.665, 22.682], [-8.754, 10.665, 22.682], [2.198, 14.648, 22.682], [-2.282, 14.648, 22.682], [-6.762, 14.648, 22.682], [0.373, 8.01, 24.192], [2.364, 11.993, 24.192], [-2.116, 11.993, 24.192], [-6.596, 11.993, 24.192], [-11.076, 11.993, 24.192], [-0.125, 15.975, 24.192], [-4.605, 15.975, 24.192], [-9.085, 15.975, 24.192], [-1.95, 9.338, 26.463], [0.041, 13.32, 26.463], [-4.439, 13.32, 26.463], [-8.919, 13.32, 26.463], [2.53, 9.338, 26.463], [-6.43, 9.338, 26.463], [-6.928, 17.303, 26.463], [4.521, 13.32, 26.463], [2.696, 6.683, 27.973], [4.687, 10.665, 27.973], [0.207, 10.665, 27.973], [-4.273, 10.665, 27.973], [-8.754, 10.665, 27.973], [2.198, 14.648, 27.973], [-2.282, 14.648, 27.973], [-6.762, 14.648, 27.973]]}, "notes_on_the_results": {"why_null": "Values of contact_angle_degrees that aren't known to be sound are left out."}, "run_times": ["search of a film's placings with PET-MAD (183 atoms): 217 s on 16 vCPUs (AMD EPYC).", "r²SCAN+rVV10 relaxation of a slab, 5 runs (48 to 183 atoms): 37 to 888 s each on 16 vCPUs (AMD EPYC, Intel Xeon).", "r²SCAN+rVV10 relaxation of a joined cell (183 atoms): 342 s on 32 vCPUs (AMD EPYC).", "r²SCAN+rVV10 relaxation of a bare slab, 2 runs (135 atoms): 198 to 599 s each on 16 vCPUs (AMD EPYC).", "r²SCAN+rVV10 relaxation of a bare film in the DFT code, 2 runs (48 atoms): 61 to 126 s each on 16 vCPUs (AMD EPYC).", "r²SCAN+rVV10 single point of a crystal (5 atoms): 4 s on 16 vCPUs (Intel Xeon).", "HSE06 single point of a crystal (5 atoms): 20 s on 16 vCPUs (Intel Xeon).", "r²SCAN+rVV10 single point of a joined cell (183 atoms): 96 s on 32 vCPUs (AMD EPYC)."]}